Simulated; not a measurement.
{"material": "amorphous SiO₂/largely crystalline HfO₂ with an oxide layer of Tl", "family": "dipole layers between amorphous silica and largely crystalline hafnia", "design": {"dopant": "Tl", "codopant": null, "share": 50}, "added_cations_1e14_per_cm2": {"Tl": 7.26}, "method": "Learned potentials made this structure. NEP89 quenched the two films, and PET-MAD relaxed them, and then, with every mass set to 25 u, melted the middle of the stack at 5000 K, held it at 3200 K for 4.5 ps, cooled it to 1400 K in 9 ps and then to 100 K, and relaxed it. r²SCAN at 500 eV (PAW, Γ point, dipole correction) then relaxed it for up to 12 steps, towards 0.12 eV/Å. Atoms tagged 0 stayed where the potentials put them, and those tagged 2 moved as one body. The undoped stacks' and crystalline oxides' values were calculated beforehand in the DFT code, with the same PAW files. A threshold shift is the vacuum step of a blank, which is the same stack with a layer of HfO₂, less this stack's.", "check_against_measurements": "This method missed its check: for six elements, differences between mean shifts were 0.32 V off, where 0.25 was allowed and predicting no change gives 0.44. That supports a large change's direction, and not its size. The other quantities are unchecked. No measured shift was compared for Tl.", "limits": "There is no silicon channel, gate metal or fixed charge, and the layer was put at the interface by hand. The potentials have no explicit long-range electrostatics. PET-MAD's energies favour large dipoles more than r²SCAN's do, so it probably exaggerates differences between layers. The slab's free faces can set its gap. The melt's height is fixed by an assumed volume for each oxide, which the added thickness mostly repeats.", "note": "This is one small glass. Its step scatters from glass to glass by 0.6 to 1.2 V, depending on the layer, so only the mean of many is a prediction. A state's shares are as the DFT code divides it among the atoms, and another division would give other shares.", "zero_of_the_shifts": "The blank only adds HfO₂ to HfO₂, which should shift nothing, yet its vacuum step lies 0.26 ± 0.05 V from that of the stack with no layer, for an unknown cause. So the zero of these shifts is unsure by about that much, and those from the blank were mostly more negative than the measured ones.", "threshold_shift_of_all_cells_V": {"mean": -1.111, "standard_error": 0.082, "cells": 122, "mean_from_the_stack_with_no_layer": -0.859}, "r2SCAN": {"vacuum_step_hafnia_less_silica_eV": 0.178, "slab_gap_eV": 2.695, "highest_filled_state_shares": {"O": 0.49, "Si": 0.02, "Hf": 0.01, "Tl": 0.48}, "lowest_empty_state_shares": {"O": 0.31, "Si": 0.0, "Hf": 0.08, "Tl": 0.6}, "threshold_shift_V": -1.727, "largest_force_left_eV_per_angstrom": 0.118, "dopants": {"Tl": {"effective_coordination_number": 3.19, "oxygen_bond_angstrom": 2.566, "share_of_its_oxygens_on_Si": 0.5, "share_of_its_oxygens_on_Hf": 0.5}}, "Si_O_Si_bridges": 46, "oxygens_on_one_Si": 4, "O_O_bonds": 0}, "structure_from_the_learned_potentials": {"cell_angstrom": [10.5, 10.5, 29.0], "elements": "O O Si O O O O O O O Si O O O Si Si O O Si Si O O Si Si O O Si O Si Si O Si Si Si Si Si O Si Si O Si O Si O O O O O Si O O O O O O Si O O O O O O O Si O O Si O O O O O Hf O O Hf O O O O O Hf Hf Hf O Hf O O O O Hf O O O Hf O O Hf Hf O O O O O O O Hf O O O Hf Hf Hf O O O O O O O O Hf O O O Hf Hf Hf O Hf O Hf O O Hf O O O O Hf Hf Hf O O Tl O O Tl O Tl Tl Tl O Tl Tl Tl", "tags": "010111010010110100001001011111000111000000000101000011110111110111111000211212212211112222212211112211211212211121122121221121121222211211221221111111111111", "positions_angstrom": [[8.918, 8.432, 8.283], [3.172, 0.458, 12.05], [9.775, 1.052, 7.049], [7.223, 8.818, 12.67], [9.297, 8.52, 11.075], [5.563, 0.682, 10.963], [4.837, 8.443, 7.881], [9.084, 4.442, 11.372], [6.283, 1.078, 8.497], [0.777, 1.049, 6.462], [6.208, 8.05, 11.693], [5.702, 6.305, 5.452], [0.9, 10.494, 10.832], [4.779, 6.486, 9.825], [7.134, 6.383, 6.325], [1.653, 10.347, 12.316], [3.78, 4.45, 5.198], [2.109, 9.531, 5.337], [1.842, 8.138, 6.178], [5.511, 2.351, 7.851], [7.917, 10.329, 9.931], [2.535, 3.349, 7.151], [4.111, 5.93, 5.848], [7.944, 3.898, 10.323], [6.579, 3.515, 7.628], [1.756, 8.914, 12.951], [0.551, 1.228, 9.844], [1.889, 6.443, 11.042], [8.835, 9.145, 12.579], [8.306, 8.783, 9.786], [4.159, 5.885, 7.472], [8.142, 3.76, 7.35], [2.794, 3.078, 8.72], [9.808, 1.206, 13.684], [2.39, 4.947, 11.126], [10.303, 3.461, 11.891], [8.94, 2.442, 6.75], [2.239, 0.499, 6.035], [9.228, 8.556, 6.692], [8.087, 7.658, 5.923], [5.133, 6.892, 8.315], [8.111, 5.044, 6.325], [3.501, 2.99, 5.887], [4.367, 2.756, 8.92], [4.866, 2.257, 6.377], [10.381, 2.37, 10.73], [2.849, 6.98, 5.529], [6.529, 4.653, 10.53], [3.508, 9.333, 8.21], [3.264, 0.193, 7.316], [6.653, 6.576, 7.867], [2.259, 8.384, 7.747], [6.924, 7.997, 10.194], [1.3, 4.093, 12.05], [9.276, 0.988, 15.179], [4.267, 10.223, 11.129], [0.204, 7.961, 6.235], [2.32, 4.33, 9.602], [7.552, 2.34, 10.516], [5.878, 6.537, 12.179], [4.811, 8.842, 11.759], [0.902, 0.851, 13.402], [8.663, 4.085, 8.861], [6.834, 0.993, 10.022], [3.565, 9.813, 9.723], [8.963, 0.28, 12.615], [5.277, 5.532, 11.049], [1.915, 1.802, 9.188], [9.743, 2.801, 13.26], [9.102, 10.183, 6.44], [2.8, 1.732, 5.104], [9.939, 0.973, 8.669], [10.385, 8.002, 23.469], [5.162, 10.4, 20.142], [8.676, 2.637, 20.084], [6.885, 2.754, 23.471], [1.624, 5.145, 20.134], [1.638, 4.047, 23.843], [3.385, 1.279, 22.082], [5.158, 7.87, 20.091], [10.383, 9.253, 21.885], [3.385, 2.753, 23.469], [5.131, 1.183, 18.292], [10.396, 8.979, 19.742], [10.424, 2.379, 18.211], [8.609, 6.478, 18.669], [8.635, 1.608, 23.896], [3.385, 6.53, 22.084], [6.886, 6.529, 22.083], [8.633, 9.297, 23.843], [8.635, 5.416, 22.371], [8.625, 10.417, 20.228], [10.386, 6.531, 22.08], [1.634, 1.606, 23.894], [1.623, 1.188, 18.684], [6.883, 7.64, 18.188], [9.513, 8.491, 13.849], [10.421, 3.806, 19.754], [3.385, 8.003, 23.471], [5.134, 1.607, 23.895], [1.644, 10.402, 20.247], [3.558, 7.664, 18.127], [10.384, 1.28, 22.083], [5.167, 5.139, 20.253], [8.605, 7.899, 20.086], [5.136, 6.857, 23.895], [5.166, 6.439, 18.684], [6.884, 9.252, 21.887], [10.384, 4.004, 21.889], [6.964, 10.428, 18.209], [6.863, 9.07, 19.746], [8.708, 1.208, 18.66], [6.886, 8.002, 23.47], [3.346, 10.446, 18.246], [10.249, 7.631, 18.174], [5.131, 4.047, 23.844], [8.631, 4.049, 23.845], [1.667, 7.929, 19.82], [6.885, 1.28, 22.084], [5.147, 2.662, 19.737], [8.637, 6.856, 23.896], [5.135, 0.166, 22.37], [1.689, 6.384, 16.377], [3.195, 2.427, 18.085], [3.385, 4.003, 21.886], [3.373, 3.784, 19.714], [6.913, 3.755, 19.721], [1.634, 0.167, 22.368], [5.273, 1.44, 16.323], [5.135, 5.417, 22.371], [5.134, 9.297, 23.844], [8.633, 0.168, 22.37], [6.884, 4.002, 21.888], [3.494, 5.174, 18.277], [3.428, 9.038, 19.714], [1.633, 9.297, 23.842], [1.642, 2.618, 20.091], [8.633, 5.166, 20.228], [3.385, 9.251, 21.886], [10.385, 2.753, 23.471], [1.653, 6.442, 18.333], [1.634, 5.417, 22.371], [1.634, 6.856, 23.896], [7.126, 2.426, 18.113], [0.753, 6.847, 13.245], [6.886, 5.163, 18.253], [3.963, 4.743, 11.608], [3.436, 2.679, 15.538], [10.4, 10.405, 18.294], [0.468, 9.412, 15.601], [3.41, 7.676, 15.4], [7.161, 2.991, 15.71], [10.292, 5.145, 18.224], [0.496, 6.42, 9.113], [7.039, 9.808, 15.557], [0.273, 4.546, 15.711]]}, "structure_after_r2SCAN": {"cell_angstrom": [10.5, 10.5, 29.0], "elements": "O O Si O O O O O O O Si O O O Si Si O O Si Si O O Si Si O O Si O Si Si O Si Si Si Si Si O Si Si O Si O Si O O O O O Si O O O O O O Si O O O O O O O Si O O Si O O O O O Hf O O Hf O O O O O Hf Hf Hf O Hf O O O O Hf O O O Hf O O Hf Hf O O O O O O O Hf O O O Hf Hf Hf O O O O O O O O Hf O O O Hf Hf Hf O Hf O Hf O O Hf O O O O Hf Hf Hf O O Tl O O Tl O Tl Tl Tl O Tl Tl Tl", "tags": "010111010010110100001001011111000111000000000101000011110111110111111000211212212211112222212211112211211212211121122121221121121222211211221221111111111111", "positions_angstrom": [[8.918, 8.432, 8.283], [3.262, 0.511, 11.981], [9.775, 1.052, 7.049], [7.379, 8.711, 12.686], [9.387, 8.511, 11.024], [5.625, 0.694, 10.958], [4.837, 8.443, 7.881], [9.114, 4.42, 11.397], [6.283, 1.078, 8.497], [0.777, 1.049, 6.462], [6.303, 8.034, 11.717], [5.702, 6.305, 5.452], [0.948, 10.499, 10.792], [4.798, 6.483, 9.826], [7.134, 6.383, 6.325], [1.773, 10.349, 12.237], [3.78, 4.45, 5.198], [2.109, 9.531, 5.337], [1.842, 8.138, 6.178], [5.511, 2.351, 7.851], [7.954, 10.329, 9.93], [2.535, 3.349, 7.151], [4.111, 5.93, 5.848], [7.977, 3.896, 10.336], [6.579, 3.515, 7.628], [1.952, 8.896, 12.776], [0.569, 1.23, 9.824], [1.931, 6.423, 11.092], [9.001, 9.009, 12.6], [8.346, 8.785, 9.794], [4.159, 5.885, 7.472], [8.142, 3.76, 7.35], [2.794, 3.078, 8.72], [10.022, 1.14, 13.731], [2.421, 4.923, 11.134], [10.34, 3.43, 11.893], [8.94, 2.442, 6.75], [2.239, 0.499, 6.035], [9.228, 8.556, 6.692], [8.087, 7.658, 5.923], [5.133, 6.892, 8.315], [8.111, 5.044, 6.325], [3.501, 2.99, 5.887], [4.367, 2.756, 8.92], [4.866, 2.257, 6.377], [10.408, 2.386, 10.694], [2.849, 6.98, 5.529], [6.565, 4.657, 10.534], [3.508, 9.333, 8.21], [3.264, 0.193, 7.316], [6.653, 6.576, 7.867], [2.259, 8.384, 7.747], [6.982, 7.976, 10.205], [1.334, 4.064, 12.048], [9.661, 1.035, 15.286], [4.348, 10.219, 11.116], [0.204, 7.961, 6.235], [2.329, 4.331, 9.602], [7.595, 2.337, 10.512], [5.899, 6.527, 12.181], [4.928, 8.866, 11.772], [1.081, 0.836, 13.349], [8.663, 4.085, 8.861], [6.878, 0.996, 10.008], [3.618, 9.784, 9.726], [9.123, 0.146, 12.77], [5.303, 5.528, 11.045], [1.923, 1.796, 9.152], [9.82, 2.708, 13.237], [9.102, 10.183, 6.44], [2.8, 1.732, 5.104], [9.939, 0.973, 8.669], [11.615, 8.146, 23.251], [6.372, 10.546, 19.932], [9.893, 2.768, 19.826], [8.114, 2.899, 23.254], [2.845, 5.292, 19.908], [2.867, 4.192, 23.626], [4.614, 1.423, 21.864], [6.37, 8.017, 19.865], [11.613, 9.398, 21.668], [4.615, 2.897, 23.252], [6.336, 1.341, 18.159], [11.612, 9.131, 19.526], [11.648, 2.517, 17.976], [9.827, 6.609, 18.468], [9.865, 1.753, 23.678], [4.614, 6.674, 21.866], [8.116, 6.673, 21.866], [9.863, 9.442, 23.626], [9.865, 5.561, 22.153], [9.863, 10.564, 19.98], [11.616, 6.676, 21.862], [2.864, 1.751, 23.676], [2.84, 1.335, 18.487], [8.112, 7.781, 17.989], [9.748, 8.259, 13.76], [11.626, 3.929, 19.54], [4.615, 8.147, 23.253], [6.364, 1.751, 23.677], [2.851, 10.539, 20.033], [4.764, 7.808, 17.897], [11.614, 1.425, 21.865], [6.386, 5.298, 20.033], [9.835, 8.031, 19.879], [6.365, 7.001, 23.678], [6.387, 6.586, 18.467], [8.114, 9.397, 21.669], [11.614, 4.148, 21.671], [8.155, 10.554, 18.02], [8.092, 9.2, 19.542], [9.901, 1.341, 18.386], [8.116, 8.146, 23.253], [4.541, 10.583, 18.045], [11.464, 7.775, 17.956], [6.36, 4.192, 23.626], [9.861, 4.193, 23.628], [2.88, 8.068, 19.601], [8.115, 1.424, 21.866], [6.347, 2.82, 19.586], [9.867, 7.001, 23.678], [6.364, 0.311, 22.153], [2.852, 6.472, 16.175], [4.419, 2.576, 17.905], [4.614, 4.147, 21.668], [4.586, 3.936, 19.516], [8.125, 3.898, 19.524], [2.863, 0.312, 22.15], [6.394, 1.537, 16.168], [6.364, 5.562, 22.154], [6.364, 9.441, 23.626], [9.863, 0.312, 22.153], [8.114, 4.146, 21.67], [4.718, 5.312, 18.057], [4.636, 9.177, 19.5], [2.863, 9.442, 23.624], [2.852, 2.761, 19.891], [9.858, 5.299, 20.016], [4.615, 9.396, 21.669], [11.615, 2.897, 23.254], [2.885, 6.57, 18.144], [2.864, 5.562, 22.154], [2.863, 7.001, 23.678], [8.267, 2.548, 17.944], [1.16, 6.854, 13.425], [8.106, 5.299, 18.049], [3.999, 4.717, 11.591], [4.702, 2.926, 15.418], [11.635, 10.534, 18.045], [0.971, 9.299, 15.596], [4.304, 8.004, 15.239], [8.121, 3.345, 15.608], [11.502, 5.272, 18.011], [0.491, 6.503, 9.249], [7.611, 9.841, 15.593], [1.574, 4.441, 15.632]]}, "run_times": ["melt and quench of 2 cells with the learned potential PET-MAD, 64 runs (156 atoms): 1,839 to 5,260 s each on 4 vCPUs (AMD EPYC, Intel Xeon).", "r²SCAN relaxation, 122 runs (156 atoms): 89 to 1,435 s each on 16 vCPUs (AMD EPYC, Intel Xeon).", "HSE06 single point, 4 runs (156 atoms): 441 to 870 s each on 16 vCPUs (AMD EPYC, Intel Xeon)."]}